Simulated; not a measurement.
{"formula": "Cu3Nb2O8", "space_group": "P-1", "property": "infrared spectrum", "method": {"name": "r²SCAN, from the harmonic vibrations at Γ and the Born charges, with those charges from Berry phases, and with the electronic permittivity in HSE06", "program": "dft", "known_error": "In our tests of r²SCAN on 200 measured infrared and Raman lines of 41 crystals, half of the frequencies were within 1.6% and nine in ten within 7%, soft ones worst, but no intensity was compared with a measurement; none of those tests was on a magnet."}, "notes": ["In our tests HSE06's electronic permittivity was 5% below the measured one in MnO, and 7 to 25% below PBEsol+U's in four oxides.", "By symmetry, the optical modes are 18Ag, seen in Raman spectra alone; and 18Au, seen in infrared spectra alone.", "The lines are at their harmonic, transverse frequencies. Stability away from Γ wasn't calculated. Intensities are areas, averaged over directions and for a mole of the formula as it's written. A relative one has the largest as 100, and is null where symmetry forbids the line. Only the main shares of the kinetic energy are given. A line with no motion named may still stretch bonds.", "The remaining notes are on the crystal's structure and ground state.", "r²SCAN can choose the wrong magnetic order, or give one to a crystal that really has none."], "caution": "The crystal's structure or ground state is in some doubt; see the notes after the results.", "structure": {"cell": {"a": 5.185, "b": 5.467, "c": 6.037, "alpha": 73.09, "beta": 82.55, "gamma": 66.14}, "sites": [["Cu", "1a", 0, 0, 0], ["Cu", "2i", 0.4614, 0.0685, 0.24], ["Nb", "2i", 0.2202, 0.542, 0.6537], ["O", "2i", 0.1711, 0.3112, 0.4008], ["O", "2i", 0.2384, 0.2021, 0.8987], ["O", "2i", 0.2654, 0.7448, 0.8329], ["O", "2i", 0.3621, 0.7379, 0.369]], "relaxed_in": "r²SCAN", "starting_structure": "a calculated one from the Materials Project"}, "values": {"infrared_active_lines": 18, "strongest_line_cm-1": 530, "its_intensity_km_per_mol": 3115, "total_intensity_km_per_mol": 13785, "highest_polar_longitudinal_frequency_cm-1": 865, "lines": [{"frequency_cm-1": 108, "symmetry": "Ag", "relative_intensity": null, "raman_active": true, "kinetic_energy": "Cu 47%, O 29%, Nb 23%"}, {"frequency_cm-1": 111, "symmetry": "Au", "relative_intensity": 0, "raman_active": false, "kinetic_energy": "Cu 94%"}, {"frequency_cm-1": 129, "symmetry": "Au", "relative_intensity": 4, "raman_active": false, "kinetic_energy": "Cu 60%, Nb 25%, O 16%"}, {"frequency_cm-1": 138, "symmetry": "Ag", "relative_intensity": null, "raman_active": true, "kinetic_energy": "Cu 79%"}, {"frequency_cm-1": 146, "symmetry": "Ag", "relative_intensity": null, "raman_active": true, "kinetic_energy": "Nb 54%, O 27%, Cu 20%"}, {"frequency_cm-1": 171, "symmetry": "Au", "relative_intensity": 2, "raman_active": false, "kinetic_energy": "O 51%, Cu 47%"}, {"frequency_cm-1": 184, "symmetry": "Ag", "relative_intensity": null, "raman_active": true, "kinetic_energy": "Cu 36%, O 32%, Nb 32%"}, {"frequency_cm-1": 200, "symmetry": "Au", "relative_intensity": 14, "raman_active": false, "kinetic_energy": "O 38%, Cu 38%, Nb 24%"}, {"frequency_cm-1": 228, "symmetry": "Au", "relative_intensity": 8, "raman_active": false, "kinetic_energy": "Cu 42%, Nb 32%, O 26%"}, {"frequency_cm-1": 230, "symmetry": "Ag", "relative_intensity": null, "raman_active": true, "kinetic_energy": "O 55%, Cu 26%, Nb 18%"}, {"frequency_cm-1": 239, "symmetry": "Au", "relative_intensity": 10, "raman_active": false, "kinetic_energy": "O 58%, Cu 29%"}, {"frequency_cm-1": 248, "symmetry": "Ag", "relative_intensity": null, "raman_active": true, "kinetic_energy": "O 79%"}, {"frequency_cm-1": 261, "symmetry": "Ag", "relative_intensity": null, "raman_active": true, "kinetic_energy": "O 50%, Nb 33%, Cu 17%"}, {"frequency_cm-1": 273, "symmetry": "Ag", "relative_intensity": null, "raman_active": true, "kinetic_energy": "O 35%, Nb 35%, Cu 30%"}, {"frequency_cm-1": 274, "symmetry": "Au", "relative_intensity": 18, "raman_active": false, "kinetic_energy": "Cu 51%, O 43%"}, {"frequency_cm-1": 310, "symmetry": "Ag", "relative_intensity": null, "raman_active": true, "kinetic_energy": "O 67%, Nb 24%"}, {"frequency_cm-1": 311, "symmetry": "Au", "relative_intensity": 15, "raman_active": false, "kinetic_energy": "O 62%, Cu 21%, Nb 17%"}, {"frequency_cm-1": 337, "symmetry": "Au", "relative_intensity": 5, "raman_active": false, "kinetic_energy": "O 68%, Cu 26%", "motion": "stretches Cu–O"}, {"frequency_cm-1": 346, "symmetry": "Ag", "relative_intensity": null, "raman_active": true, "kinetic_energy": "O 74%, Nb 17%", "motion": "stretches Cu–O"}, {"frequency_cm-1": 375, "symmetry": "Au", "relative_intensity": 17, "raman_active": false, "kinetic_energy": "O 86%", "motion": "stretches Cu–O and Nb–O"}, {"frequency_cm-1": 375, "symmetry": "Ag", "relative_intensity": null, "raman_active": true, "kinetic_energy": "O 94%"}, {"frequency_cm-1": 383, "symmetry": "Au", "relative_intensity": 25, "raman_active": false, "kinetic_energy": "O 76%, Cu 22%", "motion": "stretches Cu–O"}, {"frequency_cm-1": 406, "symmetry": "Au", "relative_intensity": 22, "raman_active": false, "kinetic_energy": "O 64%, Nb 22%"}, {"frequency_cm-1": 432, "symmetry": "Ag", "relative_intensity": null, "raman_active": true, "kinetic_energy": "O 94%"}, {"frequency_cm-1": 434, "symmetry": "Au", "relative_intensity": 34, "raman_active": false, "kinetic_energy": "O 82%", "motion": "stretches Cu–O and Nb–O"}, {"frequency_cm-1": 446, "symmetry": "Au", "relative_intensity": 34, "raman_active": false, "kinetic_energy": "O 81%, Cu 19%", "motion": "stretches Cu–O"}, {"frequency_cm-1": 471, "symmetry": "Ag", "relative_intensity": null, "raman_active": true, "kinetic_energy": "O 97%", "motion": "stretches Nb–O"}, {"frequency_cm-1": 493, "symmetry": "Ag", "relative_intensity": null, "raman_active": true, "kinetic_energy": "O 86%", "motion": "stretches Cu–O"}, {"frequency_cm-1": 530, "symmetry": "Au", "relative_intensity": 100, "raman_active": false, "kinetic_energy": "O 87%", "motion": "stretches Cu–O and Nb–O"}, {"frequency_cm-1": 574, "symmetry": "Ag", "relative_intensity": null, "raman_active": true, "kinetic_energy": "O 92%", "motion": "stretches Nb–O and Cu–O"}, {"frequency_cm-1": 616, "symmetry": "Ag", "relative_intensity": null, "raman_active": true, "kinetic_energy": "O 95%", "motion": "stretches Nb–O and Cu–O"}, {"frequency_cm-1": 633, "symmetry": "Au", "relative_intensity": 56, "raman_active": false, "kinetic_energy": "O 91%", "motion": "stretches Nb–O and Cu–O"}, {"frequency_cm-1": 664, "symmetry": "Au", "relative_intensity": 62, "raman_active": false, "kinetic_energy": "O 91%", "motion": "stretches Nb–O and Cu–O"}, {"frequency_cm-1": 688, "symmetry": "Ag", "relative_intensity": null, "raman_active": true, "kinetic_energy": "O 91%", "motion": "stretches Nb–O"}, {"frequency_cm-1": 793, "symmetry": "Au", "relative_intensity": 19, "raman_active": false, "kinetic_energy": "O 98%", "motion": "stretches Nb–O and Cu–O"}, {"frequency_cm-1": 796, "symmetry": "Ag", "relative_intensity": null, "raman_active": true, "kinetic_energy": "O 96%", "motion": "stretches Nb–O and Cu–O"}]}, "ground_state": {"method": "r²SCAN", "program": "dft", "energy_above_hull_meV_per_atom": 28, "magnetic_order": "antiferromagnetic"}, "notes_on_the_results": {"notes": ["The Born charges, as means over directions and each element's atoms, are 2.20 for Cu, 6.21 for Nb and −2.38 for O.", "The remaining notes are on the crystal's structure and ground state.", "Without a U, the gap in r²SCAN of a compound with moments on an open d shell can be several times too narrow."]}, "run_times": {"this_property": ["r²SCAN finite-difference Γ-point phonons with their ground state (26 atoms, 90 k-points, spin-polarised): 74 min on 16 vCPUs (AMD EPYC).", "r²SCAN single point with Berry-phase polarisation, 40 runs (26 atoms, 210 k-points, spin-polarised): 4.9 to 14 min each on 16 vCPUs, summing to 5.1 h.", "HSE06 single point (26 atoms, 32 k-points, spin-polarised): 13 min on 16 vCPUs (Intel Xeon).", "HSE06 DFPT permittivity and Born charges with their ground state (26 atoms, 32 k-points, spin-polarised): 34 min on 32 vCPUs (AMD EPYC).", "Together these used 124 vCPU-hours."]}}